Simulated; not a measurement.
{"formula": "KNaBa2I6", "space_group": "R3", "property": "relaxed structure and formation energy", "method": {"name": "r²SCAN+rVV10", "program": "our DFT code"}, "notes": ["A learned potential took the relaxation's first steps, and DFT finished it. No distortion of lower symmetry was looked for, except any that an order of spins or orbitals brings, so the crystal may be unstable against one.", "The values with spin–orbit coupling rest on a further run, with no atom moved. All the others leave it out. In our tests on six compounds, our DFT code and VASP differed by 0.01 eV per atom on average in the coupling's effect on the formation energy.", "The hull is built from a list of measured and predicted phases of these elements, in the same method. Most of those were relaxed by a learned potential and then loosely by DFT, which in a few left the potential's cell as it was.", "A label such as Ba1 counts that element's sites, in the structure's order.", "The formation energy is relative to bcc K, bcc Na, bcc Ba and solid I₂.", "Our list of phases has no other structure of this formula, so none was compared.", "The gap of a halide in r²SCAN+rVV10 is typically 25 to 35% too narrow, by our tests.", "With spin–orbit coupling a gap in r²SCAN+rVV10 is usually too narrow, so it needn't be nearer the real one than the gap without."], "values": {"formation_energy_eV_per_atom": -1.815, "energy_above_hull_meV_per_atom": 75, "cohesive_energy_eV_per_atom": 3.34, "band_gap_eV": 4.6, "gap_is_direct": true, "least_direct_gap_eV": 4.6, "density_g_per_cm3": 3.84, "volume_Å3_per_atom": 47.49, "magnetic_order": "none", "formation_energy_with_spin_orbit_eV_per_atom": -1.799, "band_gap_with_spin_orbit_eV": 4.31, "least_direct_gap_with_spin_orbit_eV": 4.31, "dimensions_of_bonding": 3, "is_polar": true, "nearest_neighbours_Å": {"Na–I": 3.19, "K–I": 3.38, "Ba–I": 3.4}, "neighbours": {"K": "6 I (3 at 3.38 and 3 at 3.51 Å) [KI₆ octahedron, angles 83 to 100°]", "Na": "6 I (3 at 3.19 and 3 at 3.25 Å) [NaI₆ octahedron, angles 83 to 97°]", "Ba1": "6 I (3 at 3.43 and 3 at 3.47 Å) [BaI₆ octahedron, angles 77 to 104°]", "Ba2": "6 I (3 at 3.40 and 3 at 3.49 Å) [BaI₆ octahedron, angles 80 to 103°]", "I1": "1 Na at 3.25 Å, 1 K at 3.38 Å and 2 Ba at 3.40 and 3.47 Å", "I2": "1 Na at 3.19 Å, 2 Ba at 3.43 and 3.49 Å and 1 K at 3.51 Å"}, "lowest_mixture_of_other_formulas": [{"formula": "BaI2", "space_group": "Pnma", "share_of_atoms": 0.6, "formation_energy_eV_per_atom": -2.096, "structure_is_from": "the Materials Project"}, {"formula": "KI", "space_group": "Fm-3m", "share_of_atoms": 0.2, "formation_energy_eV_per_atom": -1.693, "structure_is_from": "the Materials Project"}, {"formula": "NaI", "space_group": "Fm-3m", "share_of_atoms": 0.2, "formation_energy_eV_per_atom": -1.472, "structure_is_from": "the Materials Project"}], "energy_above_that_mixture_meV_per_atom": 75}, "structure": {"cell": {"a": 8.543, "c": 22.537}, "sites": [["K", "3a", 0, 0, 0], ["Na", "3a", 0, 0, 0.4947], ["Ba", "3a", 0, 0, 0.2954], ["Ba", "3a", 0, 0, 0.8005], ["I", "9b", -0.0059, 0.7047, 0.4025], ["I", "9b", 0.0354, 0.3391, 0.5661]], "relaxed_in": "r²SCAN+rVV10", "before_relaxation": {"source": "a calculated one from the Alexandria database", "space_group": "R3", "cell": {"a": 8.704, "c": 23.173}, "sites": [["K", "3a", 0, 0, 0], ["Na", "3a", 0, 0, 0.4941], ["Ba", "3a", 0, 0, 0.2959], ["Ba", "3a", 0, 0, 0.8005], ["I", "9b", 0.0022, 0.7097, 0.4006], ["I", "9b", 0.0312, 0.3446, 0.5635]]}}, "notes_on_the_results": {"notes": ["Through its 6 I, Na shares a face with 1 Ba, edges with 3 Ba, and corners with 3 Ba. Through its 6 I, Ba1 shares a face with 1 Na, and corners with 3 Na and 6 Ba (Ba–I–Ba 125 to 132°). Through its 6 I, Ba2 shares edges with 3 Na, and corners with 6 Ba (Ba–I–Ba 125 to 132°). That count leaves out K.", "No moments survive from a start with parallel spins.", "The band gap is direct, at Γ."], "on_the_method": {"known_error": "On compounds with a large volume per atom in our tests, it missed measured formation enthalpies by 0.06 eV per atom and volumes by 1.7% on average. Its competing phases and elements may have used any of our builds. Put on one zero, their energies agreed within 0.13 meV per atom in nine of ten, but about one magnetic run in fifty ended in another state."}}, "run_times": {"relaxation_and_ground_state": ["The learned potential PET-MAD, first guess at the structure, which DFT may not use (10 atoms): 13 s on 4 vCPUs (Intel Xeon).", "Our DFT code, r²SCAN+rVV10 single point, 2 runs (10 atoms): 12 s (16 k-points) and 25 s (25 k-points, spin-polarised) on 4 vCPUs (Intel Xeon).", "Our DFT code, r²SCAN+rVV10 relaxation, 2 runs (10 atoms): 15 s (25 k-points, 6 steps) and 16 s (98 k-points, 2 steps) on 16 vCPUs (Intel Xeon).", "Our DFT code, r²SCAN+rVV10 single point with band energies (10 atoms, 25 k-points, bands at 43 k-points): 17 s on 16 vCPUs (Intel Xeon).", "Our DFT code, r²SCAN+rVV10 single point with band energies (10 atoms, 25 k-points, bands at 3 k-points): 13 s on 4 vCPUs (Intel Xeon).", "Our DFT code, r²SCAN+rVV10+SOC single point with band energies, 2 runs (10 atoms, 16 k-points): 15 s (bands at 9 k-points) and 46 s (with a search for the band edges over many further k-points) on 16 vCPUs (Intel Xeon).", "Together these used 33 vCPU-minutes."]}}